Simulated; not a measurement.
{"formula": "La8FeIn2", "space_group": "C2/m", "property": "relaxed structure and formation energy", "method": {"name": "r²SCAN", "program": "dft", "known_error": "On magnetic metals in our tests, it missed measured formation enthalpies by 0.08 eV per atom and volumes by 2% on average. Its competing phases and elements may have used any of our builds. Put on one zero, their energies agreed within 0.13 meV per atom in nine of ten, but about one magnetic run in fifty ended in another state."}, "notes": ["A learned potential took the relaxation's first steps, and DFT finished it. No distortion of lower symmetry was looked for, except any that an order of spins or orbitals brings, so the crystal may be unstable against one.", "The hull is built from a list of measured and predicted phases of these elements, in the same method. Most of those were relaxed by a learned potential and then loosely by DFT, which in a few left the potential's cell as it was.", "In our tests the cohesive energies of 22 transition metals missed by 0.4 eV per atom on average, and a compound carries its elements' errors in proportion.", "The states at the Fermi level are averaged over about 0.1 eV.", "A label such as La1 counts that element's sites, in the structure's order.", "The formation energy is relative to double hcp La, ferromagnetic bcc Fe and tetragonal In.", "Our list of phases has no other structure of this formula, so none was compared.", "r²SCAN puts the magnetic metals Cr, Fe and Co too low in energy beside many of their compounds, so one that has been made can seem unstable, most of all where that element is among its competing phases. In our tests, the formation energies of CoSb, Co₂P, Zr₂Co, HfCo₂, FeGe, FeSi and Cr₃Si lay about 0.1 to 0.2 eV per atom above measured ones, but those of Pt's alloys with Cr or Fe (CrPt₃, FePt, FePt₃ and Fe₃Pt) lay about as far below.", "r²SCAN can give a metal moments that are too large, or that the real one lacks, and can choose the wrong order."], "values": {"formation_energy_eV_per_atom": -0.223, "energy_above_hull_meV_per_atom": 62, "cohesive_energy_eV_per_atom": 3.94, "band_gap_eV": 0.0, "states_at_fermi_level_per_eV_per_atom": 0.88, "unenhanced_sommerfeld_coefficient_mJ_per_K2_per_mol_of_atoms": 2.08, "density_g_per_cm3": 6.68, "volume_Å3_per_atom": 31.55, "magnetic_order": "antiferromagnetic", "kind_of_order_is_decided_in_this_method": true, "net_moment_μB_per_formula_unit": 0.0, "dimensions_of_bonding": 3, "is_polar": false, "nearest_neighbours_Å": {"La–Fe": 2.59, "La–La": 3.06, "La–In": 3.41}, "neighbours": {"La1": "1 Fe at 2.59 Å, 9 La at 3.29 to 4.19 Å and 2 In at 3.53 Å", "La2": "1 Fe at 3.02 Å, 7 La at 3.28 to 3.81 Å and 3 In (2 at 3.42 and 1 at 3.49 Å)", "La3": "8 La at 3.28 to 4.08 Å and 4 In (1 at 3.41, 2 at 3.48 and 1 at 3.69 Å)", "La4": "8 La (3 at 3.06 to 3.29 and 5 at 3.81 to 4.08 Å), 2 Fe at 3.22 Å and 2 In at 3.58 and 3.68 Å", "Fe": "8 La (2 at 2.59, 2 at 3.02 and 4 at 3.22 Å, the nearest two 180° apart)", "In": "11 La at 3.41 to 3.69 Å"}, "lowest_mixture_of_other_formulas": [{"formula": "La3In", "space_group": "P6_3/mmc", "share_of_atoms": 0.727, "formation_energy_eV_per_atom": -0.392, "structure_is_by_analogy": true}, {"formula": "La", "share_of_atoms": 0.182}, {"formula": "Fe", "share_of_atoms": 0.091}], "energy_above_that_mixture_meV_per_atom": 62}, "structure": {"cell": {"a": 18.845, "b": 5.673, "c": 6.974, "beta": 111.43}, "sites": [["La", "4i", 0.0882, 0, 0.7896], ["La", "4i", 0.1461, 0, 0.3732], ["La", "4i", 0.2879, 0, 0.8189], ["La", "4i", 0.4985, 0, 0.7792], ["Fe", "2a", 0, 0, 0], ["In", "4i", 0.3256, 0, 0.3353]], "relaxed_in": "r²SCAN", "before_relaxation": {"source": "a calculated one from the Alexandria database", "space_group": "C2/m", "cell": {"a": 18.562, "b": 5.712, "c": 6.98, "beta": 111.73}, "sites": [["La", "4i", 0.0887, 0, 0.7981], ["La", "4i", 0.1416, 0, 0.369], ["La", "4i", 0.2883, 0, 0.8206], ["La", "4i", 0.498, 0, 0.7817], ["Fe", "2a", 0, 0, 0], ["In", "4i", 0.3256, 0, 0.3364]]}}, "notes_on_the_results": {"notes": ["The La₃In in the mixture lies 6 meV per atom below a measured form, which is in space group Pm-3m (COD 1538828)."]}, "run_times": {"relaxation_and_ground_state": ["The learned potential PET-OMat, first guess at the structure, which DFT may not use (11 atoms): 7 s on 4 vCPUs (Intel Xeon).", "r²SCAN single point, 2 runs (11 atoms): 16 s (100 k-points, light settings) and 31 s (36 k-points, spin-polarised) on 4 vCPUs (AMD EPYC).", "r²SCAN single point, 19 runs (spin-polarised): from 14 s (11 atoms, 100 k-points, light settings) to 2.5 min (22 atoms, 144 k-points) on 16 vCPUs, summing to 10 min.", "r²SCAN relaxation, 2 runs (spin-polarised): 68 s (11 atoms, 120 k-points, 9 steps) and 1.8 min (22 atoms, 75 k-points, 6 steps) on 16 vCPUs (AMD EPYC).", "r²SCAN single point with band energies (22 atoms, 144 k-points, bands at 202 k-points, spin-polarised): 3.6 min on 16 vCPUs (AMD EPYC).", "Together these used 4.5 vCPU-hours."]}}